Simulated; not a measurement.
{"material": "amorphous SiO₂/largely crystalline HfO₂ with an oxide layer of 75% Ce and 25% Nb", "family": "dipole layers between amorphous silica and largely crystalline hafnia", "design": {"dopant": "Nb", "codopant": "Ce", "share": 75}, "added_cations_1e14_per_cm2": {"Ce": 5.44, "Nb": 1.81}, "method": "Learned potentials made this structure. NEP89 quenched the two films, and PET-MAD relaxed them, and then, with every mass set to 25 u, melted the middle of the stack at 5000 K, held it at 3200 K for 4.5 ps, cooled it to 1400 K in 9 ps and then to 100 K, and relaxed it. r²SCAN at 500 eV (PAW, Γ point, dipole correction) then relaxed it for up to 12 steps, towards 0.12 eV/Å. Atoms tagged 0 stayed where the potentials put them, and those tagged 2 moved as one body. The undoped stacks' and crystalline oxides' values were calculated beforehand in the DFT code, with the same PAW files. A threshold shift is the vacuum step of a blank, which is the same stack with a layer of HfO₂, less this stack's.", "check_against_measurements": "This method missed its check: for six elements, differences between mean shifts were 0.32 V off, where 0.25 was allowed and predicting no change gives 0.44. That supports a large change's direction, and not its size. The other quantities are unchecked. No measured shift was compared for Ce. No measured shift was compared for Nb.", "limits": "There is no silicon channel, gate metal or fixed charge, and the layer was put at the interface by hand. The potentials have no explicit long-range electrostatics. PET-MAD's energies favour large dipoles more than r²SCAN's do, so it probably exaggerates differences between layers. The slab's free faces can set its gap. The melt's height is fixed by an assumed volume for each oxide, which the added thickness mostly repeats.", "note": "This is one small glass. Its step scatters from glass to glass by 0.6 to 1.2 V, depending on the layer, so only the mean of many is a prediction. A state's shares are as the DFT code divides it among the atoms, and another division would give other shares.", "zero_of_the_shifts": "The blank only adds HfO₂ to HfO₂, which should shift nothing, yet its vacuum step lies 0.26 ± 0.05 V from that of the stack with no layer, for an unknown cause. So the zero of these shifts is unsure by about that much, and those from the blank were mostly more negative than the measured ones.", "threshold_shift_of_all_cells_V": {"mean": -0.548, "standard_error": 0.058, "cells": 121, "mean_from_the_stack_with_no_layer": -0.285}, "r2SCAN": {"vacuum_step_hafnia_less_silica_eV": -1.508, "slab_gap_eV": 1.354, "highest_filled_state_shares": {"O": 0.92, "Si": 0.0, "Hf": 0.04, "Ce": 0.04, "Nb": 0.0}, "lowest_empty_state_shares": {"O": 0.03, "Si": 0.0, "Hf": 0.0, "Ce": 0.96, "Nb": 0.0}, "threshold_shift_V": -0.117, "largest_force_left_eV_per_angstrom": 0.308, "dopants": {"Ce": {"effective_coordination_number": 4.54, "oxygen_bond_angstrom": 2.199, "share_of_its_oxygens_on_Si": 0.19, "share_of_its_oxygens_on_Hf": 0.73}, "Nb": {"effective_coordination_number": 4.12, "oxygen_bond_angstrom": 1.879, "share_of_its_oxygens_on_Si": 0.33, "share_of_its_oxygens_on_Hf": 0.67}}, "Si_O_Si_bridges": 43, "oxygens_on_one_Si": 10, "O_O_bonds": 0}, "structure_from_the_learned_potentials": {"cell_angstrom": [10.5, 10.5, 30.0], "elements": "O Si O O O O O O O O O O O Si Si Si O O Si Si O O O O Si Si O Si Si O Si O Si O O O O Si O Si Si O O O Si O O O O O Si O O O O O O O Si O Si O Si O O Si Si Si Si O O O O Hf O O O Hf O O O Hf O O Hf O O Hf Hf O O Hf O O O O Hf O O O O Hf Hf O Hf O Hf Hf O Hf O O O Hf O O Hf O O Hf O O O Hf Hf O Hf O O O O Hf Hf O O Hf O O O O O Hf O O O Ce O Nb Ce O Nb O O Ce O Ce O Ce O Ce O O O O O O O O O", "tags": "1001100011101111001100100000111001101100011111010110100111100001110011001211212221112211222111111221212222212112122211212211211122122112211122211111111111111111111111111", "positions_angstrom": [[7.171, 8.666, 12.139], [8.002, 7.991, 6.249], [7.133, 3.147, 7.62], [7.994, 6.495, 9.679], [1.001, 6.646, 10.653], [8.863, 3.274, 5.712], [6.727, 7.056, 5.862], [1.797, 2.548, 8.698], [10.011, 1.279, 18.38], [5.843, 2.932, 15.289], [3.061, 8.007, 9.955], [3.029, 1.208, 6.784], [8.541, 0.314, 11.803], [5.556, 8.626, 12.316], [9.868, 3.92, 11.687], [2.785, 0.74, 16.542], [7.755, 9.486, 5.587], [6.931, 1.698, 5.363], [4.857, 5.565, 11.807], [4.616, 9.376, 15.29], [6.109, 5.636, 7.995], [7.339, 0.576, 7.723], [10.333, 3.863, 10.13], [2.779, 5.827, 8.6], [5.842, 5.8, 6.408], [6.678, 1.872, 8.49], [9.803, 2.257, 8.167], [6.895, 0.259, 6.164], [4.436, 8.792, 9.644], [5.651, 3.22, 19.442], [0.154, 6.818, 12.031], [10.271, 7.116, 8.38], [10.006, 3.238, 6.849], [0.663, 0.726, 13.139], [5.167, 4.468, 12.945], [5.298, 10.439, 6.166], [5.881, 5.307, 10.562], [7.622, 1.681, 11.578], [10.113, 4.796, 7.295], [2.876, 5.554, 7.0], [8.895, 7.682, 9.038], [7.177, 1.876, 10.016], [8.522, 3.029, 11.962], [4.895, 9.472, 11.064], [8.616, 9.18, 11.61], [0.592, 3.234, 12.529], [8.03, 8.326, 7.833], [3.352, 5.585, 11.16], [1.516, 6.285, 6.416], [8.234, 8.423, 16.84], [1.249, 1.782, 12.04], [4.183, 9.732, 8.332], [4.984, 9.197, 13.712], [0.881, 2.665, 6.2], [4.234, 6.1, 6.277], [0.517, 1.42, 10.606], [9.746, 8.174, 12.277], [1.402, 1.537, 16.057], [2.526, 6.484, 10.081], [3.01, 3.944, 6.807], [10.464, 6.344, 6.956], [6.355, 4.455, 5.592], [4.367, 0.51, 7.37], [9.66, 5.468, 12.158], [2.839, 1.815, 11.984], [6.398, 6.3, 9.414], [2.219, 2.569, 7.119], [7.271, 3.165, 6.007], [0.344, 2.493, 9.404], [5.622, 7.722, 9.367], [9.401, 7.14, 5.95], [5.075, 1.674, 8.272], [6.162, 8.589, 18.324], [9.202, 10.016, 24.209], [5.779, 6.27, 19.144], [0.347, 7.255, 21.04], [5.701, 8.553, 22.816], [9.273, 5.116, 20.624], [2.202, 0.776, 22.629], [2.202, 3.301, 22.818], [7.452, 0.81, 24.585], [7.267, 10.118, 17.459], [2.805, 5.548, 15.611], [7.348, 4.205, 17.129], [7.451, 7.434, 23.106], [3.95, 6.06, 24.577], [5.802, 6.176, 15.938], [5.84, 2.671, 17.424], [2.202, 10.018, 24.211], [3.953, 8.868, 24.637], [9.2, 0.77, 22.626], [5.605, 1.294, 20.374], [7.46, 1.755, 21.016], [4.299, 4.38, 17.324], [0.61, 4.323, 16.478], [7.633, 1.648, 17.133], [5.578, 4.926, 20.542], [3.952, 0.81, 24.581], [2.202, 8.551, 22.818], [3.906, 8.153, 16.154], [5.702, 6.027, 22.624], [2.249, 6.489, 20.396], [3.952, 2.185, 23.11], [9.202, 3.296, 22.821], [5.702, 4.77, 24.206], [7.449, 3.62, 24.636], [3.95, 7.437, 23.108], [2.531, 3.579, 16.528], [7.451, 8.868, 24.633], [5.675, 8.222, 20.178], [7.424, 4.718, 21.112], [0.453, 3.617, 24.636], [8.603, 5.796, 15.308], [5.703, 10.019, 24.209], [9.203, 8.547, 22.818], [0.449, 6.058, 24.586], [9.33, 1.207, 20.272], [1.945, 2.991, 18.414], [9.205, 6.02, 22.625], [2.122, 3.311, 20.274], [2.196, 6.025, 22.627], [3.952, 3.62, 24.636], [5.904, 10.004, 15.983], [1.742, 8.35, 17.669], [0.451, 7.431, 23.111], [2.984, 3.067, 14.6], [9.416, 8.455, 20.051], [3.396, 0.003, 15.221], [0.452, 8.867, 24.637], [7.451, 6.061, 24.577], [3.722, 1.995, 20.944], [2.201, 4.769, 24.209], [7.45, 2.183, 23.111], [0.884, 4.885, 20.381], [4.093, 7.22, 21.039], [0.452, 2.182, 23.11], [5.702, 3.302, 22.815], [8.909, 6.424, 19.21], [0.103, 10.028, 20.662], [0.664, 2.042, 21.002], [5.704, 0.776, 22.629], [9.202, 4.768, 24.21], [0.45, 0.808, 24.581], [9.208, 3.346, 19.636], [8.243, 10.078, 19.442], [0.408, 6.002, 15.103], [6.329, 1.678, 12.529], [10.371, 1.26, 14.796], [7.494, 6.699, 17.438], [0.941, 7.708, 15.996], [4.089, 6.202, 16.732], [4.632, 9.955, 20.476], [3.834, 1.901, 16.933], [2.268, 10.404, 20.46], [7.475, 7.867, 20.993], [9.411, 2.988, 17.498], [1.159, 6.704, 13.264], [4.419, 2.309, 13.434], [5.14, 7.068, 12.341], [7.19, 4.382, 14.771], [9.259, 2.742, 14.983], [2.753, 6.595, 18.252], [3.491, 4.778, 20.514], [8.992, 8.924, 10.052], [5.774, 0.843, 18.475], [10.492, 8.414, 18.426], [2.413, 10.267, 17.766], [2.286, 8.5, 19.765], [9.444, 10.448, 15.411]]}, "structure_after_r2SCAN": {"cell_angstrom": [10.5, 10.5, 30.0], "elements": "O Si O O O O O O O O O O O Si Si Si O O Si Si O O O O Si Si O Si Si O Si O Si O O O O Si O Si Si O O O Si O O O O O Si O O O O O O O Si O Si O Si O O Si Si Si Si O O O O Hf O O O Hf O O O Hf O O Hf O O Hf Hf O O Hf O O O O Hf O O O O Hf Hf O Hf O Hf Hf O Hf O O O Hf O O Hf O O Hf O O O Hf Hf O Hf O O O O Hf Hf O O Hf O O O O O Hf O O O Ce O Nb Ce O Nb O O Ce O Ce O Ce O Ce O O O O O O O O O", "tags": "1001100011101111001100100000111001101100011111010110100111100001110011001211212221112211222111111221212222212112122211212211211122122112211122211111111111111111111111111", "positions_angstrom": [[7.186, 8.66, 12.122], [8.002, 7.991, 6.249], [7.133, 3.147, 7.62], [7.993, 6.505, 9.676], [1.006, 6.651, 10.7], [8.863, 3.274, 5.712], [6.727, 7.056, 5.862], [1.797, 2.548, 8.698], [10.294, 1.804, 18.147], [6.094, 3.275, 15.139], [3.078, 8.006, 9.963], [3.029, 1.208, 6.784], [8.542, 0.313, 11.776], [5.572, 8.717, 12.3], [9.873, 3.928, 11.65], [3.048, 1.203, 16.453], [7.755, 9.486, 5.587], [6.931, 1.698, 5.363], [4.855, 5.676, 11.794], [4.909, 9.745, 15.261], [6.109, 5.636, 7.995], [7.339, 0.576, 7.723], [10.309, 3.861, 10.09], [2.779, 5.827, 8.6], [5.842, 5.8, 6.408], [6.678, 1.872, 8.49], [9.803, 2.257, 8.167], [6.895, 0.259, 6.164], [4.441, 8.81, 9.641], [5.895, 3.658, 19.283], [0.111, 6.778, 12.058], [10.271, 7.116, 8.38], [10.006, 3.238, 6.849], [0.594, 0.839, 13.207], [5.276, 4.626, 12.935], [5.298, 10.439, 6.166], [5.865, 5.384, 10.558], [7.636, 1.686, 11.569], [10.113, 4.796, 7.295], [2.876, 5.554, 7.0], [8.895, 7.682, 9.038], [7.186, 1.888, 10.011], [8.552, 3.013, 11.963], [4.91, 9.532, 11.038], [8.632, 9.183, 11.604], [0.646, 3.306, 12.458], [8.03, 8.326, 7.833], [3.348, 5.604, 11.176], [1.516, 6.285, 6.416], [8.664, 8.712, 16.739], [1.259, 1.817, 12.066], [4.183, 9.732, 8.332], [5.086, 9.324, 13.707], [0.881, 2.665, 6.2], [4.234, 6.1, 6.277], [0.55, 1.43, 10.623], [9.743, 8.17, 12.308], [1.629, 1.872, 15.937], [2.518, 6.492, 10.083], [3.01, 3.944, 6.807], [10.464, 6.344, 6.956], [6.355, 4.455, 5.592], [4.367, 0.51, 7.37], [9.575, 5.47, 12.081], [2.852, 1.81, 12.103], [6.401, 6.338, 9.392], [2.219, 2.569, 7.119], [7.271, 3.165, 6.007], [0.347, 2.484, 9.402], [5.641, 7.764, 9.346], [9.401, 7.14, 5.95], [5.075, 1.674, 8.272], [6.581, 9.029, 18.143], [9.501, 10.439, 24.022], [5.968, 6.698, 18.882], [0.629, 7.694, 20.844], [6.0, 8.976, 22.629], [9.54, 5.541, 20.471], [2.501, 1.199, 22.442], [2.501, 3.724, 22.63], [7.751, 1.233, 24.398], [7.708, 10.565, 17.209], [2.999, 6.074, 15.511], [7.514, 4.655, 16.941], [7.75, 7.857, 22.919], [4.249, 6.483, 24.39], [6.024, 6.574, 15.671], [6.066, 3.07, 17.275], [2.501, 10.441, 24.024], [4.252, 9.291, 24.45], [9.499, 1.193, 22.439], [5.9, 1.728, 20.18], [7.766, 2.121, 20.808], [4.534, 4.793, 17.148], [0.802, 4.89, 16.354], [7.897, 2.15, 17.028], [5.828, 5.395, 20.353], [4.251, 1.233, 24.394], [2.501, 8.974, 22.631], [4.231, 8.623, 16.269], [6.001, 6.45, 22.437], [2.532, 6.903, 20.224], [4.25, 2.608, 22.923], [9.5, 3.719, 22.634], [6.001, 5.192, 24.019], [7.748, 4.043, 24.449], [4.249, 7.86, 22.92], [2.695, 4.088, 16.331], [7.75, 9.291, 24.445], [5.987, 8.658, 19.962], [7.676, 5.16, 20.912], [0.752, 4.04, 24.449], [8.801, 6.182, 15.2], [6.002, 10.442, 24.022], [9.502, 8.97, 22.631], [0.748, 6.481, 24.399], [9.644, 1.623, 20.043], [2.166, 3.452, 18.215], [9.504, 6.443, 22.438], [2.396, 3.742, 20.07], [2.495, 6.448, 22.44], [4.251, 4.043, 24.448], [6.275, 10.367, 15.786], [2.248, 8.824, 17.527], [0.75, 7.854, 22.924], [3.077, 3.472, 14.464], [9.765, 8.821, 19.715], [3.727, 0.416, 15.183], [0.751, 9.29, 24.45], [7.75, 6.484, 24.39], [3.988, 2.393, 20.743], [2.5, 5.192, 24.022], [7.75, 2.606, 22.924], [1.164, 5.304, 20.224], [4.418, 7.613, 20.842], [0.751, 2.605, 22.923], [6.0, 3.725, 22.628], [9.201, 6.766, 18.975], [0.424, 10.428, 20.384], [0.981, 2.435, 20.808], [6.003, 1.199, 22.442], [9.501, 5.191, 24.022], [0.748, 1.231, 24.394], [9.493, 3.765, 19.532], [8.651, 10.484, 19.147], [0.497, 6.82, 15.323], [6.342, 1.693, 12.513], [10.482, 1.516, 14.879], [7.687, 7.089, 17.267], [1.491, 8.551, 15.726], [4.376, 6.582, 16.588], [4.958, 10.374, 20.296], [4.067, 2.395, 16.767], [2.585, 10.83, 20.324], [7.787, 8.279, 20.762], [9.62, 3.561, 17.366], [1.056, 6.632, 13.34], [4.499, 2.508, 13.401], [5.08, 7.184, 12.326], [7.353, 4.774, 14.61], [9.534, 3.078, 14.934], [3.034, 6.984, 18.118], [3.765, 5.181, 20.361], [9.027, 8.91, 10.059], [6.08, 1.247, 18.291], [10.943, 8.601, 18.168], [2.756, 10.78, 17.741], [2.638, 8.929, 19.631], [9.4, 10.891, 15.704]]}, "run_times": ["melt and quench of 2 cells with the learned potential PET-MAD, 64 runs (169 atoms): 2,095 to 5,695 s each on 4 vCPUs (AMD EPYC, Intel Xeon).", "r²SCAN relaxation, 127 runs (169 atoms): 546 to 6,864 s each on 16 vCPUs (AMD EPYC, Intel Xeon).", "HSE06 single point, 4 runs (169 atoms): 672 to 1,962 s each on 16 vCPUs (AMD EPYC, Intel Xeon).", "r²SCAN relaxation, with no result as it passed its time limit: 21,604 s on 16 vCPUs (Intel Xeon)."]}